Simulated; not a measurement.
{"formula": "Sc2CuN", "space_group": "Cmcm", "property": "Bader charges", "method": {"name": "r²SCAN, with Bader's analysis of the density", "program": "our DFT code", "known_error": "In our tests on over 100 crystals, our DFT code's and VASP's mean charges of an element differed by 0.01 e in the median, and by about 0.3 e at most, in perchlorates, where our DFT code's match a calculation with all the electrons."}, "notes": ["A Bader charge is not an oxidation state: in a salt it's usually smaller, and in an alloy it also counts how the atoms share the space.", "Our own script averages the atoms' charges, and gives any maximum of the density on a bond between two like atoms of a non-metal or metalloid to those atoms.", "Electrons between the atoms, as in an electride, count as an atom's unless the density has a maximum there."], "structure": {"cell": {"a": 3.195, "b": 16.061, "c": 4.479}, "sites": [["Sc", "4c", 0, 0.0946, 0.25], ["Sc", "4c", 0, 0.2919, 0.25], ["Cu", "4c", 0, 0.462, 0.25], ["N", "4c", 0, 0.6993, 0.25]], "relaxed_in": "r²SCAN", "starting_structure": "a calculated one from the Alexandria database"}, "values": {"mean_charges_e": {"Sc": 1.62, "Cu": -1.28, "N": -1.95}, "mean_basin_volumes_Å3": {"Sc": 10.7, "Cu": 21.5, "N": 14.6}}, "ground_state": {"method": "r²SCAN", "program": "our DFT code", "energy_above_hull_meV_per_atom": 94, "magnetic_order": "none"}, "run_times": {"this_property": ["Our DFT code, r²SCAN single point with Bader charges (8 atoms, 972 k-points): 27 s on 4 vCPUs (AMD EPYC)."]}}